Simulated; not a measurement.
{"formula": "Zr5TaRu4", "space_group": "P4/mmm", "property": "plasma frequency and Fermi velocity", "method": {"name": "r²SCAN", "program": "The DFT code and BoltzTraP2 26.3.1", "known_error": "In our tests on 28 metals, its plasma frequencies missed the measured ones by 13% in the median and were mostly too high, most of all in the magnets Fe and FeSn, at 1.7 and 2.6 times the measured."}, "notes": ["BoltzTraP2 interpolated the bands from 304 irreducible k-points. The sums over the Fermi surface are at 300 K, without spin–orbit coupling. The plasma frequency is Drude's, unscreened. All electrons are taken to have one mean free path λ, which isn't calculated. Correlations that make electrons heavier are left out."], "structure": {"cell": {"a": 3.259, "c": 16.88}, "sites": [["Zr", "1a", 0, 0, 0], ["Zr", "2g", 0, 0, 0.194], ["Zr", "2g", 0, 0, 0.387], ["Ta", "1d", 0.5, 0.5, 0.5], ["Ru", "2h", 0.5, 0.5, 0.0966], ["Ru", "2h", 0.5, 0.5, 0.289]], "relaxed_in": "r²SCAN", "starting_structure": "a calculated one from the Alexandria database"}, "values": {"plasma_frequency_eV": 4.32, "rms_fermi_velocity_1e5_m_per_s": 5.42, "resistivity_times_mean_free_path_1e-16_ohm_m2": 14.9, "lowest_plasma_frequency_eV": 3.13, "highest_plasma_frequency_eV": 4.81, "resistivity_times_mean_free_path_along_best_axis_1e-16_ohm_m2": 11.9, "resistivity_times_mean_free_path_along_worst_axis_1e-16_ohm_m2": 30.2}, "ground_state": {"method": "r²SCAN", "program": "dft", "energy_above_hull_meV_per_atom": 39, "magnetic_order": "none"}, "notes_on_the_results": {"notes": ["The plasma frequency is 4.81 eV in the ab plane and 3.13 along c, with a root mean square of 4.32. On their own k-mesh, these sums have 0.44 states per eV and atom at the Fermi level.", "The resistivity times λ is 11.9 × 10⁻¹⁶ Ω m² in the ab plane and 30.2 along c, with a harmonic mean of 14.9."]}, "run_times": {"this_property": ["r²SCAN single point with band energies (10 atoms, 288 k-points, bands at 56 k-points): 23 s on 4 vCPUs (AMD EPYC).", "r²SCAN single point with band energies, 4 runs (10 atoms, 288 k-points): from 10 s (bands at 128 k-points) to 22 s (bands at 320 k-points) on 16 vCPUs (AMD EPYC), summing to 65 s.", "BoltzTraP2, band interpolation and Boltzmann transport, 3 runs (10 atoms): from 5 s (10 bands, 56 irreducible k-points) to 6 s (10 bands, 304 irreducible k-points) on 4 vCPUs (AMD EPYC), summing to 17 s.", "Together these used 20 vCPU-minutes."]}}